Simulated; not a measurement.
{"formula": "C13H10AgF3N4O3S", "space_group": "P-1", "property": "Bader charges", "method": {"name": "r²SCAN+rVV10, with Bader's analysis of the density", "program": "our DFT code", "known_error": "In our tests on over 100 crystals, our DFT code's and VASP's mean charges of an element differed by 0.01 e in the median, and by about 0.3 e at most, in perchlorates, where our DFT code's match a calculation with all the electrons."}, "notes": ["Sites are numbered by element in the order of the structure's list, and are given only where an element's atoms differ by 0.05 e or more.", "A Bader charge is not an oxidation state: in a salt it's usually smaller, and in an alloy it also counts how the atoms share the space.", "Our own script averages the atoms' charges, and gives any maximum of the density on a bond between two like atoms of a non-metal or metalloid to those atoms.", "The remaining notes are on the crystal's structure and ground state.", "r²SCAN+rVV10 puts Cu's and Ag's filled d levels too high, so such a compound's gap is typically 0.6 to 1.1 eV too narrow, and can close."], "values": {"mean_charges_e": {"Ag": 0.63, "C": 0.4, "O": -1.4, "N": -1.05, "H": 0.11, "S": 3.5, "F": -0.68}, "charges_of_unlike_sites_e": {"C1": -0.01, "C2": 0.01, "C3": 0.51, "C4": 0.52, "C5": 0.71, "C6": -0.01, "C7": 0.54, "C8": -0.02, "C9": 0.52, "C10": 1.79, "C11": -0.01, "C12": -0.01, "C13": 0.68, "N1": -1.3, "N2": -1.3, "N3": -0.81, "N4": -0.81, "H1": 0.1, "H2": 0.09, "H3": 0.08, "H4": 0.12, "H5": 0.11, "H6": 0.12, "H7": 0.11, "H8": 0.09, "H9": 0.14, "H10": 0.13}, "mean_basin_volumes_Å3": {"Ag": 21.0, "C": 9.4, "O": 17.8, "N": 13.8, "H": 6.2, "S": 4.8, "F": 15.2}}, "structure": {"cell": {"a": 8.777, "b": 8.766, "c": 10.68, "alpha": 74.89, "beta": 71.03, "gamma": 84.09}, "sites": [["Ag", "2i", 0.1224, 0.1282, 0.4437], ["C", "2i", 0.0563, 0.3754, 0.7661], ["C", "2i", 0.0918, 0.5449, 0.2237], ["C", "2i", 0.1086, 0.6507, 0.4042], ["C", "2i", 0.1134, 0.284, 0.6718], ["C", "2i", 0.1589, 0.451, 0.1236], ["C", "2i", 0.1744, 0.559, 0.312], ["C", "2i", 0.1904, 0.9964, 0.1898], ["C", "2i", 0.2696, 0.9095, 0.0956], ["C", "2i", 0.3951, 0.947, 0.2881], ["C", "2i", 0.4167, 0.6801, 0.6418], ["C", "2i", 0.4182, 0.8371, 0.0994], ["C", "2i", 0.4823, 0.8595, 0.197], ["C", "2i", 0.5003, 0.2575, 0.9973], ["O", "2i", 0.1164, 0.7575, 0.6652], ["O", "2i", 0.2213, 0.7926, 0.8415], ["O", "2i", 0.3059, 0.969, 0.612], ["N", "2i", 0.0325, 0.2704, 0.5881], ["N", "2i", 0.2501, 0.0127, 0.2863], ["N", "2i", 0.3053, 0.4001, 0.1037], ["N", "2i", 0.3569, 0.3141, 0.0055], ["H", "2i", 0.0754, 0.0548, 0.1897], ["H", "2i", 0.1262, 0.3833, 0.8312], ["H", "2i", 0.0838, 0.4261, 0.0676], ["H", "2i", 0.1679, 0.6638, 0.4752], ["H", "2i", 0.2259, 0.2173, 0.6619], ["H", "2i", 0.2176, 0.8973, 0.0196], ["H", "2i", 0.2891, 0.4985, 0.3072], ["H", "2i", 0.4019, 0.1923, 0.7981], ["H", "2i", 0.4403, 0.9655, 0.3659], ["H", "2i", 0.4361, 0.7221, 0.9363], ["S", "2i", 0.2457, 0.8154, 0.697], ["F", "2i", 0.3935, 0.5345, 0.7234], ["F", "2i", 0.438, 0.6689, 0.5141], ["F", "2i", 0.4464, 0.2665, 0.3565]], "relaxed_in": "r²SCAN+rVV10", "starting_structure": "a measured one from the Crystallography Open Database"}, "ground_state": {"method": "r²SCAN+rVV10", "program": "our DFT code", "energy_above_hull_meV_per_atom": 340, "magnetic_order": "none"}, "notes_on_the_results": {"notes": ["The basins leave out 3% of the cell, where the density is under 0.001 electrons per bohr³.", "The remaining notes are on the crystal's structure and ground state.", "Its volume ends 6% smaller than in the measured structure from which it began. The calculation leaves out thermal and zero-point expansion."]}, "run_times": {"this_property": ["Our DFT code, r²SCAN+rVV10 single point with Bader charges (70 atoms, 60 k-points): 78 s on 16 vCPUs (AMD EPYC)."]}}